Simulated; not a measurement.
{"formula": "Rb3GdV2O8", "space_group": "P-3m1", "property": "magnetic ground state among collinear orders", "method": {"name": "r²SCAN", "program": "dft", "known_error": "On compounds whose moments are Gd's in our tests, it told rightly whether a magnet has a net moment or is an antiferromagnet in 74 of 88, and gave a net moment to 14 of the 68 antiferromagnets. Its competing phases and elements may have used any of our builds. Put on one zero, their energies agreed within 0.13 meV per atom in nine of ten, but about one magnetic run in fifty ended in another state."}, "notes": ["The moments are spins alone, and a site's is that within a sphere whose radius is about 0.4 of its atom's shortest bond.", "In a wide-gap oxide of Ti, V, Nb, Ta, Mo or W, the gap in r²SCAN is typically 0 to 15% below the measured edge of absorption, by our tests."], "caution": "Some of these results are doubtful; see the notes after them.", "structure": {"cell": {"a": 6.038, "c": 7.866}, "sites": [["Rb", "1a", 0, 0, 0], ["Rb", "2d", "1/3", "2/3", 0.303], ["Gd", "1b", 0, 0, 0.5], ["V", "2d", "1/3", "2/3", 0.7473], ["O", "2d", "1/3", "2/3", 0.9568], ["O", "6i", 0.1771, 0.8229, 0.6721]], "relaxed_in": "r²SCAN", "starting_structure": "a calculated one, made by putting other elements into a structure from the Materials Project or the Crystallography Open Database and relaxing it with the learned potential PET-OMat"}, "values": {"magnetic_order": "ferromagnetic", "kind_of_order_is_decided_in_this_method": false, "net_moment_μB_per_formula_unit": 7.0, "magnetisation_T": 0.33, "site_moments_μB": {"Gd": 6.85}, "list_of_orders": [{"order": "spins opposed in 2/3 of the Gd–Gd pairs at 6.04 Å and all at 7.87 Å", "energy_meV_per_magnetic_atom": -0.3}, {"order": "spins opposed in 2/3 of the Gd–Gd pairs at 6.04 Å and none at 7.87 Å", "energy_meV_per_magnetic_atom": -0.3}, {"order": "spins opposed in none of the Gd–Gd pairs at 6.04 Å and all at 7.87 Å", "energy_meV_per_magnetic_atom": 0.0}, {"order": "parallel spins", "energy_meV_per_magnetic_atom": 0}]}, "ground_state": {"method": "r²SCAN", "program": "dft", "energy_above_hull_meV_per_atom": 0}, "notes_on_the_results": {"notes": ["By their coarse meshes of k-points, the list's energies can be several meV off.", "The lowest orders that were compared lie within 1 meV per magnetic atom of each other, so in this method the crystal would order only below about 10 K, if at all, unless other pairs of spins couple more strongly.", "The magnetic order is undecided, since the lowest states are too close to rank with confidence. One of them has opposed spins and no net moment, and the values are for another.", "No state is clearly lower than this one, of those found from four collinear starts. The list's distances and energies, per Gd, are from rougher runs with fewer k-points, on the structure relaxed from parallel spins. With the full k-points, and relaxed only where that promised a gain, the best other state lies 0.3 meV per Gd lower. That is so slight that parallel spins are shown by convention. The gap depends on the order: in r²SCAN and on the same k-points, another state, with opposed spins and no net moment, has a gap that is 0.05 eV wider."]}}